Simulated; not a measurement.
{"formula": "Ba5Y8Ni4O21", "space_group": "I4/m", "property": "effective masses", "method": {"name": "r²SCAN+U without spin–orbit coupling or phonons, as the bare bands' conductivity masses, averaged over each edge's carriers at 300 K", "program": "The DFT code and BoltzTraP2 26.3.1", "known_error": "We have no test on magnets, whose masses depend strongly on the functional and the U."}, "notes": ["A carrier's mass is the harmonic mean over directions.", "The distance to the next band is the least at one k-point, among the states within 0.1 eV of the edge.", "The masses are averaged over magnetic domains.", "A density-of-states mass is that of one band with both spins which would hold as many carriers.", "The moments are held in their order, which a real crystal may have lost at 300 K. Another order, even of nearly the same energy, can halve or double a heavy mass.", "These masses can depend strongly on the U, and with the same U two codes differed by a quarter in one of our tests. Real carriers in such a crystal may hop as small polarons, which are left out.", "Coordinates of k are in the reciprocal axes of the conventional cell.", "The remaining notes are on the crystal's structure and ground state.", "In our tests on oxides of divalent Mn or Ni, the gap in r²SCAN with a U was mostly too narrow, by up to 1.8 eV.", "r²SCAN+U can choose the wrong magnetic order, or give one to a crystal that really has none."], "caution": "The crystal's structure or ground state is in some doubt; see the notes after the results.", "structure": {"cell": {"a": 13.708, "c": 5.694}, "sites": [["Ba", "2a", 0, 0, 0], ["Ba", "8h", 0.1377, 0.4624, 0], ["Y", "8h", 0.1667, 0.7502, 0], ["Y", "8h", 0.3562, 0.5882, 0], ["Ni", "8h", 0.0406, 0.2454, 0], ["O", "2b", 0, 0, 0.5], ["O", "8h", 0.0367, 0.6308, 0], ["O", "16i", 0.0476, 0.8213, 0.2486], ["O", "16i", 0.1466, 0.2593, 0.2448]], "relaxed_in": "r²SCAN+U (U = 2.4 eV on Ni)", "starting_structure": "a guess, made by putting other elements into another crystal's structure, and relaxing or resizing it with learned potentials"}, "values": {"electron_mass_mₑ": 2.8, "electron_masses_by_direction_mₑ": {"in the ab plane": 3.1, "along c": 2.3}, "electron_density_of_states_mass_mₑ": 1.6, "effective_density_of_conduction_states_at_300_K_per_cm3": 5e+19, "conduction_bottom_at": "zone-boundary point k = (1, 0, 0)", "distance_to_the_next_conduction_band_of_its_spin_eV": 0.27, "distance_to_the_conduction_bottom_of_the_other_spin_eV": 0.26, "hole_mass_mₑ": 2.6, "hole_masses_by_direction_mₑ": {"in the ab plane": 8.0, "along c": 1.1}, "hole_density_of_states_mass_mₑ": 3.1, "effective_density_of_valence_states_at_300_K_per_cm3": 1.4e+20, "valence_top_at": "zone-boundary point k = (0.5, 0.5, 0)", "distance_to_the_next_valence_band_of_its_spin_eV": 0.01, "distance_to_the_valence_top_of_the_other_spin_eV": 0.05}, "ground_state": {"method": "r²SCAN+U", "program": "dft", "energy_above_hull_meV_per_atom": 0, "magnetic_order": "ferrimagnetic", "kind_of_order_is_decided_in_this_method": false}, "notes_on_the_results": {"notes": ["The remaining notes are on the crystal's structure and ground state.", "The magnetic order is undecided, since the lowest states are too close to rank with confidence.", "The gap depends on the order: in r²SCAN+U and on the same k-points, another state, with opposed spins and no net moment, has a gap that is 0.32 eV wider."]}, "run_times": {"this_property": ["r²SCAN+U single point with band energies, 7 runs (38 atoms, 96 k-points, spin-polarised): from 2.2 min (bands at 50 k-points) to 6.4 min (bands at 254 k-points) on 16 vCPUs (AMD EPYC), summing to 35 min.", "BoltzTraP2, band interpolation and Boltzmann transport (38 atoms, 12 bands, 470 irreducible k-points): 6 s on 4 vCPUs (AMD EPYC).", "Together these used 9.2 vCPU-hours."]}}